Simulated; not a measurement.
{"formula": "La3NiAlS7", "space_group": "P6_3", "property": "surface energy and band edges", "of": {"face": "(0 0 0 1)", "terminations": ["S (out of 4 S), with Ni at 0.13 Å, 3 La at 1.32 Å, 3 S at 1.71 Å, 4 S at 3.04 Å and Ni at 3.19 Å beneath it as cut", "Al, with 3 S (out of 4 S) at 0.88 Å and 3 S at 2.20 Å beneath it as cut"]}, "method": {"name": "r²SCAN on a slab", "program": "dft"}, "notes": ["Those differ slightly, which adds to the error of any difference between the runs, and can by itself fail a check.", "The cut isn't flat, but goes round some atoms.", "The cut breaks 6.7 La–S (2.99 to 3.06 Å), 3.4 Ni–S (2.46 Å) and 2.2 Al–S (2.22 Å) bonds per nm², besides 3.4 La–S (3.71 Å) contacts, for the two new faces together.", "The slab's two sides differ, so its energy and stress are their means, and any pair of numbers is in the order of the terminations.", "The slab is bare and stoichiometric. A learned potential (PET-OMat) chose its cut.", "The remaining notes are on the crystal's structure and ground state.", "r²SCAN can choose the wrong magnetic order, or give one to a crystal that really has none."], "caution": "Some of these results are doubtful; see the notes after them.", "values": {"mean_surface_energy_J_per_m2": null, "ionisation_energy_eV": null, "electron_affinity_eV": null}, "structure": {"cell": {"a": 10.134, "c": 6.13}, "sites": [["La", "6c", 0.1439, 0.3736, 0], ["Ni", "2a", 0, 0, 0.3053], ["Al", "2b", "1/3", "2/3", 0.4229], ["S", "2b", "1/3", "2/3", 0.7846], ["S", "6c", 0.0875, 0.2227, 0.5644], ["S", "6c", 0.0999, 0.579, 0.2793]], "relaxed_in": "r²SCAN", "starting_structure": "a calculated one from the Materials Project", "slab": {"atoms": 72, "thickness_A": 18.4, "surface_cell": {"a": 10.13, "b": 10.13, "gamma": 120.0}}}, "ground_state": {"method": "r²SCAN", "program": "dft", "energy_above_hull_meV_per_atom": 0, "magnetic_order": "antiferromagnetic"}, "notes_on_the_results": {"notes": ["As cut, the slab has an electric field inside, from a polar cut or from charge that passes between its sides, and it wasn't relaxed. Another termination of this face needn't have one. Such a field tilts a slab's levels, and makes its energy depend on its thickness. So its figures are unreliable, and none is given as a value.", "The remaining notes are on the crystal's structure and ground state.", "Without a U, the gap in r²SCAN of a compound with moments on an open d shell can be several times too narrow."], "on_the_method": {"known_error": "None applies, since it gives no value."}}, "run_times": {"this_property": ["The learned potential PET-OMat, first guess at the structure, which DFT may not use (24 atoms): 16 s on 4 vCPUs (AMD EPYC).", "The learned potential PET-OMat, screening and relaxations of candidate slabs, 6 runs: from 70 s (at most 96 atoms, 1 face) to 6.9 min (at most 96 atoms, 12 faces) on 16 vCPUs, summing to 17 min.", "r²SCAN single point, 26 runs (spin-polarised): from 26 s (24 atoms, 28 k-points) to 7.0 min (24 atoms, 456 k-points) on 16 vCPUs (AMD EPYC), summing to 71 min.", "r²SCAN single point (120 atoms, 24 k-points, spin-polarised, cell with vacuum): 16 min on 32 vCPUs (AMD EPYC).", "r²SCAN single point, 3 runs (24 atoms, spin-polarised): from 33 s (16 k-points) to 71 s (20 k-points) on 4 vCPUs (AMD EPYC), summing to 2.8 min.", "r²SCAN relaxation in a fixed cell, 8 runs (spin-polarised, cell with vacuum): from 90 s (48 atoms, 6 k-points, 6 steps) to 8.3 min (96 atoms, 8 k-points, 7 steps) on 16 vCPUs (AMD EPYC), summing to 28 min.", "r²SCAN single point with band energies, 4 runs (bands at 17 k-points, spin-polarised, cell with vacuum): from 4.8 min (72 atoms, 15 k-points) to 9.3 min (96 atoms, 10 k-points) on 16 vCPUs (AMD EPYC), summing to 28 min.", "r²SCAN single point with band energies (24 atoms, 16 k-points, bands at 1 k-point, spin-polarised): 33 s on 4 vCPUs (AMD EPYC).", "HSE06 single point with band energies (24 atoms, 16 k-points, bands at 2 k-points, spin-polarised): 2.2 min on 16 vCPUs (AMD EPYC).", "HSE06 single point, unfinished (48 atoms, 6 k-points, spin-polarised, cell with vacuum): 5.0 h on 16 vCPUs (AMD EPYC).", "HSE06 single point (48 atoms, 4 k-points, spin-polarised, cell with vacuum): 79 min on 16 vCPUs (AMD EPYC).", "HSE06 single point, 2 runs (72 atoms, spin-polarised, cell with vacuum): 48 min (2 k-points) and 53 min (3 k-points) on 32 vCPUs (AMD EPYC).", "r²SCAN single point, 2 runs (72 atoms, spin-polarised, cell with vacuum): 3.9 min (4 k-points) and 26 min (36 k-points) on 16 vCPUs (AMD EPYC).", "r²SCAN single point, 2 runs (96 atoms, 30 k-points, spin-polarised, cell with vacuum): 1.9 to 2.0 h each on 32 vCPUs (AMD EPYC).", "r²SCAN single point, with its SCF unconverged (96 atoms, 30 k-points, spin-polarised, cell with vacuum): 2.0 h on 32 vCPUs (AMD EPYC).", "r²SCAN single point, out of memory (96 atoms, 30 k-points, spin-polarised, cell with vacuum): 3 s on 32 vCPUs (AMD EPYC).", "Together these used 401 vCPU-hours.", "These runs were for 10 cuts of its faces together."]}}